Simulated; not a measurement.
{"formula": "Rb3AlBi2", "space_group": "Ibam", "property": "Bader charges", "method": {"name": "r²SCAN+rVV10, with Bader's analysis of the density", "program": "our DFT code", "known_error": "In our tests on over 100 crystals, our DFT code's and VASP's mean charges of an element differed by 0.01 e in the median, and by about 0.3 e at most, in perchlorates, where our DFT code's match a calculation with all the electrons."}, "notes": ["A Bader charge is not an oxidation state: in a salt it's usually smaller, and in an alloy it also counts how the atoms share the space.", "Our own script averages the atoms' charges, and gives any maximum of the density on a bond between two like atoms of a non-metal or metalloid to those atoms.", "The values leave out spin–orbit coupling.", "The remaining notes are on the crystal's structure and ground state.", "The ground state's two gaps alone don't show whether spin–orbit coupling has inverted the bands.", "Without spin–orbit coupling, the gap in r²SCAN+rVV10 of a compound of Pb, Bi or Po can be far wider than the real one, as it is in PbTe and Bi₂Te₃.", "With spin–orbit coupling a gap in r²SCAN+rVV10 is usually too narrow, unless the bands are inverted, so it needn't be nearer the real one than the gap without."], "structure": {"cell": {"a": 8.874, "b": 15.549, "c": 7.418}, "sites": [["Rb", "4a", 0, 0, 0.25], ["Rb", "8j", 0.2015, 0.3257, 0], ["Al", "4b", 0.5, 0, 0.25], ["Bi", "8j", 0.1805, 0.5923, 0]], "relaxed_in": "r²SCAN+rVV10", "starting_structure": "a guess, made by putting other elements into another crystal's structure, and relaxing or resizing it with learned potentials"}, "values": {"mean_charges_e": {"Rb": 0.71, "Al": 1.24, "Bi": -1.69}, "mean_basin_volumes_Å3": {"Rb": 34.5, "Al": 15.0, "Bi": 65.6}}, "ground_state": {"method": "r²SCAN+rVV10", "program": "our DFT code", "energy_above_hull_meV_per_atom": 4, "magnetic_order": "none"}, "notes_on_the_results": {"notes": ["The basins leave out 2% of the cell, where the density is under 0.001 electrons per bohr³."]}, "run_times": {"this_property": ["Our DFT code, r²SCAN+rVV10 single point with Bader charges (12 atoms, 75 k-points): 43 s on 4 vCPUs (Intel Xeon)."]}}